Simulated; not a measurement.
{"formula": "Ca2Zn7", "space_group": "R-3m", "property": "orbital make-up of the electronic states", "method": {"name": "r²SCAN, with Löwdin's projections of the states", "program": "our DFT code", "known_error": "In our tests on 61 crystals, our DFT code and VASP agreed within 0.05 eV on a centre and 1 point on a share nine times in ten, but another choice of orbitals often changes a share by 10 to 60% of itself, and typically moves a centre by 0.1 eV, or by 0.3 for an early metal's d and 0.7 for a metal's p."}, "notes": ["Our DFT code projects the states on free atoms' orbitals, made orthogonal by Löwdin's method, and our own script averages over energy, so counts and shares are approximate.", "A shell's centre is the mean energy of the middle 80% of its filled states, over all its element's atoms, and its marks are the means around their 10% and 90% points. Its count includes its share of the bonds, so a formally empty shell has one too.", "In our tests against measurement (in arXiv:1505.05245 and arXiv:2007.11150), r²SCAN put the d states of Zn and Cd 1.6 to 3.2 eV too high.", "Energies are from the Fermi level, and states are counted down to −17 eV. A shell may have gaps between its marks, so its centre is a mean and needn't be a level. Weight in a distant band can pull a mark far out, and the centre too.", "Densities of states are of both spins, and are converged to about 5%, except beside narrow peaks and in dips. Those at the Fermi level are averaged over about 0.1 eV, so beside a steep edge they take in its tail.", "The empty d shell of Ca is projected on for the shares, and not for the counts.", "The d shell of Ca is wide enough to take in part of the neighbours' states, so its weight at the Fermi level can be too high."], "caution": "Some of these results are doubtful; see the notes after them.", "structure": {"cell": {"a": 5.4, "c": 38.175}, "sites": [["Ca", "6c", 0, 0, 0.3491], ["Ca", "6c", 0, 0, 0.4468], ["Zn", "3a", 0, 0, 0], ["Zn", "6c", 0, 0, 0.112], ["Zn", "6c", 0, 0, 0.2208], ["Zn", "9d", 0.5, 0, 0.5], ["Zn", "18h", 0.1653, 0.8347, 0.724]], "relaxed_in": "r²SCAN", "starting_structure": "a calculated one from the Alexandria database"}, "values": {"filled_shells": {"Zn 3d": {"electrons_per_atom": 10.0, "centre_eV": -7.52, "lower_mark_eV": -8.1, "upper_mark_eV": -7.0}}, "states_at_the_fermi_level_per_eV_per_atom": 0.31, "mean_states_per_eV_per_atom_in_ranges_from_the_fermi_level": {"−1.5 to 0 eV": 0.39, "−0.3 to 0 eV": 0.39, "0 to 0.3 eV": 0.3, "0 to 1.5 eV": 0.32}, "shares_at_the_fermi_level_percent": {"Ca 3d": 36, "Zn 3d": 2, "the rest": 62}, "states_at_the_fermi_level_per_eV_per_atom_of_its_element": {"Ca 3d": 0.5, "Zn 3d": 0.006}}, "ground_state": {"method": "r²SCAN", "program": "our DFT code", "energy_above_hull_meV_per_atom": 6, "magnetic_order": "none"}, "notes_on_the_results": {"notes": ["Within 1.5 eV of the Fermi level the density of states, per eV and atom and averaged over about 0.1 eV, is highest (0.50) at −0.45 eV. Within 1.5 eV of the Fermi level it is lowest (0.28) at +0.10 eV.", "The rest of the states lies in shells that aren't named, such as most elements' outer s, or in no orbital, as between the atoms. At the Fermi level it is so large that the named shells are a poor description. Most metals' empty p shells aren't projected on, so their neighbours' counts and shares take in part of that weight."]}, "run_times": {"this_property": ["Our DFT code, r²SCAN single point with density of states, 2 runs (18 atoms, 8×8×8 k-mesh, 14×14×14 k-mesh for the density of states): 66 to 73 s each on 16 vCPUs (AMD EPYC).", "Of these, the runs added for the analysis of the shells (methods run: r²SCAN) used 18 vCPU-minutes.", "Of these, the runs added for the analysis of the Fermi level (methods run: r²SCAN) used 19 vCPU-minutes.", "A calculation may also rest on runs that weren't added for it."]}}